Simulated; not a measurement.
{"formula": "SrSi2O5", "space_group": "Cmce", "property": "refractive index and optical absorption", "method": {"name": "r²SCAN by independent particles, moved to HSE06's gap, without excitons, local fields, phonons or spin–orbit coupling", "program": "dft", "known_error": "In our tests on 54 crystals with direct gaps over 1.2 eV, it missed the refractive index measured below the gap by 3% on average, while Abbe numbers were about a quarter too high, and absorption near the edge was often only half the measured."}, "notes": ["The onsets share the error of HSE06's gap. In our tests on 19 crystals other than halides to which it gave over 6 eV, HSE06 missed the measured gap, mostly an edge of absorption, by 0.65 eV on average, and was usually too narrow.", "The remaining notes are on the crystal's structure and ground state.", "The gap in r²SCAN is typically 20 to 30% too narrow, by our tests."], "caution": "The crystal's structure or ground state is in some doubt; see the notes after the results.", "values": {"refractive_index_at_long_wavelengths": 1.76, "electronic_permittivity": 3.08, "refractive_index_at_589_nm": 1.77, "refractive_index_at_589_nm_by_polarisation": {"along a": 1.77, "along b": 1.78, "along c": 1.76}, "birefringence_at_long_wavelengths": 0.017, "birefringence_at_589_nm": 0.017, "abbe_number": 80, "onset_of_direct_absorption_at_1_per_μm_eV": 7.04, "onset_above_band_gap_eV": 0.81, "onset_of_direct_absorption_at_10_per_μm_eV": 8.44, "direct_absorption_at_589_nm_per_μm": 0, "efficiency_of_an_ideal_solar_cell_0.5_μm_thick_by_direct_absorption_percent": 0.0}, "structure": {"cell": {"a": 5.242, "b": 9.291, "c": 13.469}, "sites": [["Sr", "8f", 0, 0.1592, 0.0836], ["Si", "8f", 0, 0.0079, 0.6381], ["Si", "8f", 0, 0.1763, 0.8172], ["O", "8e", 0.25, 0.2516, 0.25], ["O", "8f", 0, 0.0143, 0.757], ["O", "8f", 0, 0.1627, 0.3977], ["O", "16g", 0.2455, 0.0923, 0.9065]], "relaxed_in": "r²SCAN", "starting_structure": "a measured one from the Crystallography Open Database"}, "ground_state": {"method": "r²SCAN", "program": "dft", "energy_above_hull_meV_per_atom": 117, "magnetic_order": "none"}, "notes_on_the_results": {"notes": ["Every transition is moved up by 1.04 eV, which makes the least direct gap 6.23 eV, as in HSE06. That is also its band gap.", "The transition across r²SCAN's least direct gap, at Γ, is forbidden or nearly so: its Kane energy 2|p|²/m is under 0.01 eV. The first transition at that point whose mean Kane energy is 1 eV or more lies 1.06 eV higher.", "Direct absorption that is under 1 per μm, but can still matter in a thick piece, begins at the least direct gap of 6.23 eV.", "Some polarisation reaches 1 per μm at 6.61 eV, and at 7.30 eV all of them do, a spread of 0.69 eV. By axis, it is first reached at 7.02 eV along a, 6.61 eV along b and 7.30 eV along c.", "Up to 13 eV, the mean ε₂, smoothed, has a peak of 3.7 at 11.1 eV.", "The remaining notes are on the crystal's structure and ground state.", "Learned potentials relaxed some other structures of this formula and put them higher, and DFT didn't calculate them, so one may still be lower."]}, "run_times": {"this_property": ["HSE06 single point (32 atoms, 24 k-points): 36 s on 16 vCPUs (AMD EPYC).", "r²SCAN single point with independent-particle optics, 2 runs (32 atoms, 81 k-points): 50 s (1 k-point for the optics, 73 empty bands) and 19 min (99 empty bands) on 4 vCPUs (AMD EPYC).", "Together these used 88 vCPU-minutes."]}}